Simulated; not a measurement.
{"formula": "ScNi12B6", "space_group": "R-3m", "property": "electric field gradients and quadrupole couplings", "method": {"name": "r²SCAN", "program": "our DFT code", "known_error": "In our tests on 74 crystals, 83 quadrupole couplings of various elements lay typically 10% from the measured ones, and within 25% four times in five, though small ones can be far off."}, "notes": ["The gradients are for atoms at rest. Vzz is the tensor's principal value of largest size. A coupling is the size of eQVzz/h, for the isotope's tabulated quadrupole moment Q (Stone, IAEA, INDC(NDS)-0833, 2021). A site's number counts its element's sites in the structure's order."], "caution": "Some of these results are doubtful; see the notes after them.", "structure": {"cell": {"a": 9.378, "c": 7.239}, "sites": [["Sc", "3a", 0, 0, 0], ["Ni", "18g", 0.3704, 0, 0.5], ["Ni", "18h", 0.0879, 0.9121, 0.3611], ["B", "18h", 0.1468, 0.8532, 0.6154]], "relaxed_in": "r²SCAN", "starting_structure": "a calculated one from the Alexandria database"}, "values": {"sites": {"Sc": {"Vzz_1e21_V_per_m2": -2.39, "asymmetry": 0.0, "isotope": "45Sc", "quadrupole_coupling_size_MHz": 12.7, "highest_NQR_line_MHz": 2.72}, "Ni1": {"Vzz_1e21_V_per_m2": 2.92, "asymmetry": 0.86, "isotope": "61Ni", "quadrupole_coupling_size_MHz": 11.4, "highest_NQR_line_MHz": 6.4}, "Ni2": {"Vzz_1e21_V_per_m2": -3.0, "asymmetry": 0.61, "isotope": "61Ni", "quadrupole_coupling_size_MHz": 11.8, "highest_NQR_line_MHz": 6.24}, "B": {"Vzz_1e21_V_per_m2": 0.62, "asymmetry": 0.51, "Vzz_axis": "at 85° to its shortest bond (to Ni)", "isotope": "11B", "quadrupole_coupling_size_MHz": 0.613, "highest_NQR_line_MHz": 0.32}}}, "ground_state": {"method": "r²SCAN", "program": "our DFT code", "energy_above_hull_meV_per_atom": 20, "magnetic_order": "none"}, "notes_on_the_results": {"notes": ["By Löwdin's projections, B's p orbital along the axis of Vzz holds 0.93 electrons, and the two across it 0.96 each on average. These counts move charge from anions to cations, so they compare only between sites with like neighbours, and to about 0.03 electron. In our tests an imbalance of under 0.2 electron followed the gradient poorly.", "The gradient at Ni1 and Ni2 is less sure than the known error says. In our repeats of gradients over 0.3 × 10²¹ V/m² that passed our other checks, our DFT code's and VASP's sizes differed by over a quarter at 17 of 48 sites of Ni and 12 of 44 of Ir, against 4% of all others.", "At Sc, Ni1 and Ni2, a coarser mesh of k-points may change the gradient by up to a quarter, or by 0.04 × 10²¹ V/m² where it is small.", "Where the asymmetry is near 1, Vzz's sign and axis say little."]}, "run_times": {"this_property": ["Our DFT code, r²SCAN single point with electric field gradients, 2 runs (19 atoms): 25 s (540 k-points) and 27 s (11×11×11 k-mesh) on 16 vCPUs (Intel Xeon).", "Our DFT code, r²SCAN single point (19 atoms, 540 k-points): 48 s on 16 vCPUs (Intel Xeon).", "Together these used 27 vCPU-minutes."]}}